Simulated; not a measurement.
{"formula": "K8OI3Br3", "space_group": "R-3m", "property": "Bader charges", "method": {"name": "r²SCAN+rVV10, with Bader's analysis of the density", "program": "our DFT code", "known_error": "In our tests on over 100 crystals, our DFT code's and VASP's mean charges of an element differed by 0.01 e in the median, and by about 0.3 e at most, in perchlorates, where our DFT code's match a calculation with all the electrons."}, "notes": ["A Bader charge is not an oxidation state: in a salt it's usually smaller, and in an alloy it also counts how the atoms share the space.", "Our own script averages the atoms' charges, and gives any maximum of the density on a bond between two like atoms of a non-metal or metalloid to those atoms.", "The values leave out spin–orbit coupling.", "The remaining notes are on the crystal's structure and ground state.", "The gap in r²SCAN+rVV10 is typically 20 to 30% too narrow, by our tests."], "values": {"mean_charges_e": {"K": 0.82, "O": -1.52, "I": -0.82, "Br": -0.85}, "mean_basin_volumes_Å3": {"K": 22.5, "O": 23.9, "I": 59.6, "Br": 48.2}}, "structure": {"cell": {"a": 9.306, "c": 23.74}, "sites": [["K", "6c", 0, 0, 0.2566], ["K", "18h", 0.1353, 0.8647, 0.0628], ["O", "3a", 0, 0, 0], ["I", "9d", 0.5, 0, 0.5], ["Br", "9e", 0.5, 0, 0]], "relaxed_in": "r²SCAN+rVV10", "starting_structure": "a calculated one from the Alexandria database"}, "ground_state": {"method": "r²SCAN+rVV10", "program": "our DFT code", "energy_above_hull_meV_per_atom": 40, "magnetic_order": "none"}, "notes_on_the_results": {"notes": ["The basins leave out 11% of the cell, where the density is under 0.001 electrons per bohr³."]}, "run_times": {"this_property": ["Our DFT code, r²SCAN+rVV10 single point with Bader charges (15 atoms, 4×4×4 k-mesh): 45 s on 4 vCPUs (Intel Xeon)."]}}